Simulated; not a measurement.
{"formula": "BaSeS", "space_group": "Cmcm", "property": "effective masses", "method": {"name": "r²SCAN+rVV10 without spin–orbit coupling or phonons, as the bare bands' conductivity masses, averaged over each edge's carriers at 300 K", "program": "The DFT code and BoltzTraP2 26.3.1", "known_error": "In our tests against HSE06 with spin–orbit coupling, r²SCAN's mean masses were 8% off for the electrons of 12 semiconductors and 13% off for the holes of nine, which were mostly too light."}, "notes": ["The layers lie in the ac plane.", "A carrier's mass is the harmonic mean over directions.", "The distance to the next band is the least at one k-point, among the states within 0.1 eV of the edge.", "Coordinates of k are in the reciprocal axes of the conventional cell.", "The remaining notes are on the crystal's structure and ground state.", "The gap in r²SCAN+rVV10 is typically 20 to 30% too narrow, by our tests."], "structure": {"cell": {"a": 4.366, "b": 19.017, "c": 4.361}, "sites": [["Ba", "4c", 0, 0.1399, 0.25], ["Se", "4c", 0, 0.4325, 0.25], ["S", "4c", 0, 0.3127, 0.25]], "relaxed_in": "r²SCAN+rVV10", "starting_structure": "a calculated one from the Alexandria database"}, "values": {"electron_mass_mₑ": 0.73, "electron_masses_by_direction_mₑ": {"along c": 0.44, "along a": 0.84, "along b": 1.5}, "electron_mass_within_layers_mₑ": 0.58, "electron_density_of_states_mass_mₑ": 1.0, "effective_density_of_conduction_states_at_300_K_per_cm3": 2.7e+19, "conduction_bottom_at": "near k = (0, 0.33, 0)", "distance_to_the_next_conduction_band_eV": 0.06, "hole_mass_mₑ": 0.75, "hole_masses_by_direction_mₑ": {"along c": 0.38, "along b": 0.91, "along a": 3.4}, "hole_mass_within_layers_mₑ": 0.69, "hole_density_of_states_mass_mₑ": 1.6, "effective_density_of_valence_states_at_300_K_per_cm3": 5e+19, "valence_top_at": "near k = (0.34, 0, 0)", "distance_to_the_next_valence_band_eV": 0.68}, "ground_state": {"method": "r²SCAN+rVV10", "program": "dft", "energy_above_hull_meV_per_atom": 55, "magnetic_order": "none"}, "run_times": {"this_property": ["r²SCAN+rVV10 single point with band energies, 3 runs (6 atoms, 60 k-points): from 6 s (bands at 1 k-point) to 12 s (bands at 83 k-points) on 4 vCPUs (AMD EPYC), summing to 29 s.", "r²SCAN+rVV10 single point with band energies, 4 runs (6 atoms, 60 k-points): from 8 s (bands at 211 k-points) to 10 s (bands at 248 k-points) on 16 vCPUs (AMD EPYC), summing to 35 s.", "BoltzTraP2, band interpolation and Boltzmann transport (6 atoms, 5 bands, 575 irreducible k-points): 37 s on 4 vCPUs (AMD EPYC).", "Together these used 14 vCPU-minutes."]}}